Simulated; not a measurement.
{"material": "amorphous SiO₂/largely crystalline HfO₂ with an oxide layer of 50% Lu and 50% Y", "family": "dipole layers between amorphous silica and largely crystalline hafnia", "design": {"dopant": "Lu", "codopant": "Y", "share": 50}, "added_cations_1e14_per_cm2": {"Lu": 3.63, "Y": 3.63}, "method": "Learned potentials made this structure. NEP89 quenched the two films, and PET-MAD relaxed them, and then, with every mass set to 25 u, melted the middle of the stack at 5000 K, held it at 3200 K for 4.5 ps, cooled it to 1400 K in 9 ps and then to 100 K, and relaxed it. r²SCAN at 500 eV (PAW, Γ point, dipole correction) then relaxed it for up to 12 steps, towards 0.12 eV/Å. Atoms tagged 0 stayed where the potentials put them, and those tagged 2 moved as one body. The undoped stacks' and crystalline oxides' values were calculated beforehand in the DFT code, with the same PAW files. A threshold shift is the vacuum step of a blank, which is the same stack with a layer of HfO₂, less this stack's.", "check_against_measurements": "This method missed its check: for six elements, differences between mean shifts were 0.32 V off, where 0.25 was allowed and predicting no change gives 0.44. That supports a large change's direction, and not its size. The other quantities are unchecked. No measured shift was compared for Lu. Measured with Y alone, in other stacks: −0.14 V for 0.1 nm of its oxide, and −0.22 V for 0.7 nm (Zheng et al., IEEE Transactions on Electron Devices, 2022).", "limits": "There is no silicon channel, gate metal or fixed charge, and the layer was put at the interface by hand. The potentials have no explicit long-range electrostatics. PET-MAD's energies favour large dipoles more than r²SCAN's do, so it probably exaggerates differences between layers. The slab's free faces can set its gap. The melt's height is fixed by an assumed volume for each oxide, which the added thickness mostly repeats.", "note": "This is one small glass. Its step scatters from glass to glass by 0.6 to 1.2 V, depending on the layer, so only the mean of many is a prediction. A state's shares are as the DFT code divides it among the atoms, and another division would give other shares.", "zero_of_the_shifts": "The blank only adds HfO₂ to HfO₂, which should shift nothing, yet its vacuum step lies 0.26 ± 0.05 V from that of the stack with no layer, for an unknown cause. So the zero of these shifts is unsure by about that much, and those from the blank were mostly more negative than the measured ones.", "threshold_shift_of_all_cells_V": {"mean": -0.373, "standard_error": 0.077, "cells": 128, "mean_from_the_stack_with_no_layer": -0.108}, "r2SCAN": {"vacuum_step_hafnia_less_silica_eV": -0.932, "slab_gap_eV": 3.957, "highest_filled_state_shares": {"O": 0.93, "Si": 0.0, "Hf": 0.03, "Lu": 0.02, "Y": 0.01}, "lowest_empty_state_shares": {"O": 0.41, "Si": 0.0, "Hf": 0.54, "Lu": 0.01, "Y": 0.03}, "threshold_shift_V": -0.713, "largest_force_left_eV_per_angstrom": 0.103, "dopants": {"Lu": {"effective_coordination_number": 5.79, "oxygen_bond_angstrom": 2.244, "share_of_its_oxygens_on_Si": 0.5, "share_of_its_oxygens_on_Hf": 0.5}, "Y": {"effective_coordination_number": 5.26, "oxygen_bond_angstrom": 2.256, "share_of_its_oxygens_on_Si": 0.36, "share_of_its_oxygens_on_Hf": 0.64}}, "Si_O_Si_bridges": 41, "oxygens_on_one_Si": 13, "O_O_bonds": 0}, "structure_from_the_learned_potentials": {"cell_angstrom": [10.5, 10.5, 29.0], "elements": "O Si Si O O Si Si O O Si O O Si O O O O O Si O O O O O O O O O Si O O Si O O O Si Si O O O Si O O O Si O O Si O O Si Si Si O Si O O O O Si O O Si Si Si O Si Si O O O O O O Hf O Hf Hf O O O O Hf Hf O Hf O O O O O O Hf Hf O O Hf Hf O O Hf O O Hf Hf O O O O Hf Hf O O Hf O O Hf O O O O O Hf O O Hf O Hf O Hf O O O O Hf O O O Hf O O O O Hf O O Lu Y O O Y O O O Y Lu O Y Lu O Lu O O O", "tags": "01110100000101101000111101010101000000001111011110100011100101011101100111221122212122111222121122112212222111121121112212121211122222121122112111111111111111111111", "positions_angstrom": [[0.079, 10.281, 7.657], [3.846, 6.421, 13.776], [7.351, 6.647, 9.625], [1.412, 3.587, 9.813], [1.404, 2.57, 7.453], [7.191, 3.806, 8.851], [5.028, 10.358, 7.021], [2.867, 2.865, 5.343], [10.083, 4.404, 7.677], [9.795, 4.608, 6.065], [2.537, 8.238, 8.426], [7.13, 2.97, 10.125], [1.362, 2.436, 5.832], [7.4, 3.617, 13.144], [4.217, 2.535, 14.692], [9.0, 10.304, 5.498], [6.713, 7.922, 8.854], [5.268, 10.115, 8.601], [1.043, 3.939, 8.253], [8.203, 4.44, 5.714], [8.593, 9.616, 9.792], [8.819, 6.959, 10.141], [2.113, 1.145, 10.605], [0.902, 6.537, 10.081], [4.459, 1.349, 6.718], [0.855, 9.134, 10.006], [0.972, 0.906, 5.441], [4.484, 8.048, 10.169], [0.024, 10.211, 6.02], [0.075, 6.893, 15.195], [4.045, 9.175, 6.488], [3.079, 3.283, 13.781], [6.815, 3.069, 7.497], [0.403, 8.743, 5.498], [2.076, 5.134, 7.858], [9.358, 0.05, 8.709], [3.682, 5.298, 8.08], [0.218, 3.483, 5.305], [10.279, 6.094, 5.616], [7.656, 1.917, 5.379], [4.704, 6.534, 10.716], [10.193, 6.351, 12.346], [2.38, 7.16, 14.039], [0.353, 2.467, 12.058], [0.621, 7.326, 6.239], [4.053, 5.459, 9.664], [6.475, 0.929, 15.117], [5.72, 8.966, 9.646], [6.401, 9.535, 10.996], [2.228, 7.192, 6.028], [9.985, 5.983, 10.814], [4.264, 2.882, 6.189], [7.805, 0.562, 6.243], [8.265, 0.832, 7.788], [0.854, 0.116, 10.675], [2.895, 3.107, 12.162], [7.308, 5.362, 8.588], [6.435, 10.212, 6.239], [4.238, 3.925, 7.447], [1.717, 6.926, 15.563], [4.31, 6.599, 7.327], [4.102, 6.494, 12.197], [3.308, 7.849, 7.037], [1.674, 2.656, 11.129], [1.122, 7.811, 9.105], [10.181, 0.951, 9.839], [7.058, 3.302, 5.926], [7.974, 9.856, 11.332], [6.303, 6.237, 10.806], [5.545, 3.432, 5.31], [0.199, 7.421, 7.823], [0.672, 10.213, 12.245], [9.497, 7.406, 20.106], [7.562, 2.497, 18.798], [4.076, 3.861, 22.169], [0.194, 3.864, 23.644], [4.556, 9.278, 19.094], [4.621, 0.833, 16.0], [5.491, 5.616, 21.686], [2.961, 5.611, 21.881], [2.635, 0.36, 23.692], [6.367, 10.463, 19.382], [6.739, 2.11, 23.27], [0.274, 5.423, 19.608], [8.213, 5.611, 21.882], [6.74, 9.109, 23.27], [9.38, 0.283, 20.039], [9.13, 1.629, 14.495], [7.582, 6.27, 16.768], [7.885, 7.359, 23.693], [5.444, 3.864, 23.642], [5.488, 2.114, 21.684], [5.882, 1.864, 19.517], [1.49, 9.108, 23.271], [10.346, 9.78, 14.909], [1.381, 3.724, 19.573], [1.49, 5.61, 23.272], [4.077, 7.361, 22.171], [4.804, 6.005, 17.502], [1.589, 6.894, 19.609], [1.49, 2.11, 23.27], [0.194, 0.364, 23.643], [8.542, 8.912, 12.568], [9.327, 3.861, 22.17], [9.326, 7.362, 22.17], [0.193, 7.365, 23.646], [0.239, 2.114, 21.686], [4.935, 6.93, 14.851], [4.868, 9.438, 16.985], [8.039, 4.222, 17.665], [5.266, 5.746, 19.457], [2.962, 9.11, 21.882], [4.406, 3.76, 19.834], [7.531, 2.896, 14.867], [7.885, 0.359, 23.692], [2.471, 9.352, 18.796], [9.243, 7.358, 16.638], [6.289, 7.942, 18.607], [2.635, 7.358, 23.694], [2.962, 2.112, 21.881], [4.277, 7.464, 20.075], [8.212, 9.111, 21.882], [5.975, 7.544, 16.601], [2.636, 3.86, 23.695], [4.015, 0.652, 20.022], [9.326, 0.362, 22.168], [9.934, 5.64, 17.751], [10.077, 2.136, 19.445], [10.002, 8.775, 17.986], [4.075, 0.361, 22.169], [5.443, 0.365, 23.642], [0.241, 5.615, 21.687], [8.212, 2.112, 21.88], [5.443, 7.364, 23.645], [0.833, 8.627, 19.662], [0.24, 9.114, 21.686], [1.243, 1.173, 18.703], [8.892, 4.099, 15.697], [6.74, 5.61, 23.271], [5.49, 9.114, 21.687], [6.395, 3.708, 16.437], [9.839, 2.849, 17.647], [7.886, 3.86, 23.694], [2.804, 2.423, 18.96], [1.995, 8.135, 16.505], [9.481, 4.503, 10.517], [0.58, 1.17, 13.858], [8.026, 9.062, 19.465], [2.163, 5.508, 16.128], [9.378, 3.96, 20.107], [0.564, 3.975, 16.233], [8.121, 0.796, 12.012], [3.659, 4.812, 14.084], [2.718, 0.447, 15.493], [1.323, 10.07, 16.832], [8.163, 10.202, 14.401], [4.693, 1.772, 17.79], [0.12, 8.212, 13.164], [4.239, 4.331, 16.294], [7.04, 5.18, 19.144], [8.65, 2.89, 11.666], [2.638, 3.226, 17.203], [7.741, 8.62, 15.925], [1.619, 3.023, 14.47]]}, "structure_after_r2SCAN": {"cell_angstrom": [10.5, 10.5, 29.0], "elements": "O Si Si O O Si Si O O Si O O Si O O O O O Si O O O O O O O O O Si O O Si O O O Si Si O O O Si O O O Si O O Si O O Si Si Si O Si O O O O Si O O Si Si Si O Si Si O O O O O O Hf O Hf Hf O O O O Hf Hf O Hf O O O O O O Hf Hf O O Hf Hf O O Hf O O Hf Hf O O O O Hf Hf O O Hf O O Hf O O O O O Hf O O Hf O Hf O Hf O O O O Hf O O O Hf O O O O Hf O O Lu Y O O Y O O O Y Lu O Y Lu O Lu O O O", "tags": "01110100000101101000111101010101000000001111011110100011100101011101100111221122212122111222121122112212222111121121112212121211122222121122112111111111111111111111", "positions_angstrom": [[0.079, 10.281, 7.657], [3.631, 6.646, 13.674], [7.303, 6.632, 9.676], [1.385, 3.626, 9.794], [1.404, 2.57, 7.453], [7.222, 3.754, 8.868], [5.028, 10.358, 7.021], [2.867, 2.865, 5.343], [10.083, 4.404, 7.677], [9.795, 4.608, 6.065], [2.537, 8.238, 8.426], [7.248, 2.829, 10.078], [1.362, 2.436, 5.832], [7.121, 3.72, 12.949], [3.961, 2.76, 14.575], [9.0, 10.304, 5.498], [6.695, 7.898, 8.863], [5.268, 10.115, 8.601], [1.043, 3.939, 8.253], [8.203, 4.44, 5.714], [8.578, 9.622, 9.787], [8.778, 6.952, 10.163], [2.119, 1.188, 10.585], [0.87, 6.556, 10.081], [4.459, 1.349, 6.718], [0.866, 9.157, 10.014], [0.972, 0.906, 5.441], [4.441, 8.057, 10.12], [0.024, 10.211, 6.02], [-0.154, 7.133, 15.101], [4.045, 9.175, 6.488], [2.877, 3.57, 13.673], [6.815, 3.069, 7.497], [0.403, 8.743, 5.498], [2.076, 5.134, 7.858], [9.358, 0.05, 8.709], [3.682, 5.298, 8.08], [0.218, 3.483, 5.305], [10.279, 6.094, 5.616], [7.656, 1.917, 5.379], [4.634, 6.555, 10.696], [10.179, 6.389, 12.354], [2.144, 7.32, 13.935], [0.333, 2.473, 11.976], [0.621, 7.326, 6.239], [4.048, 5.444, 9.655], [6.238, 1.178, 14.98], [5.692, 8.952, 9.625], [6.34, 9.555, 10.968], [2.228, 7.192, 6.028], [9.964, 5.996, 10.831], [4.264, 2.882, 6.189], [7.805, 0.562, 6.243], [8.265, 0.832, 7.788], [0.854, 0.158, 10.663], [2.837, 3.297, 12.067], [7.246, 5.32, 8.675], [6.435, 10.212, 6.239], [4.238, 3.925, 7.447], [1.487, 7.142, 15.479], [4.31, 6.599, 7.327], [3.876, 6.557, 12.096], [3.308, 7.849, 7.037], [1.658, 2.698, 11.082], [1.116, 7.826, 9.11], [10.177, 0.963, 9.816], [7.058, 3.302, 5.926], [7.905, 9.865, 11.292], [6.234, 6.286, 10.86], [5.545, 3.432, 5.31], [0.199, 7.421, 7.823], [0.637, 10.295, 12.231], [8.898, 7.855, 19.802], [7.2, 2.734, 18.617], [3.438, 4.258, 21.864], [-0.444, 4.261, 23.338], [4.062, 9.603, 18.896], [4.331, 1.06, 15.75], [4.854, 6.013, 21.381], [2.324, 6.008, 21.576], [1.998, 0.757, 23.387], [5.816, 10.849, 19.15], [6.102, 2.507, 22.964], [-0.141, 5.744, 19.357], [7.575, 6.008, 21.576], [6.103, 9.506, 22.965], [8.773, 0.628, 19.759], [8.979, 1.986, 14.301], [7.208, 6.618, 16.683], [7.247, 7.756, 23.388], [4.807, 4.261, 23.336], [4.851, 2.511, 21.379], [5.397, 2.274, 19.214], [0.853, 9.505, 22.966], [10.069, 10.011, 14.808], [0.893, 4.05, 19.392], [0.852, 6.007, 22.967], [3.439, 7.758, 21.866], [4.411, 6.277, 17.19], [1.032, 7.322, 19.461], [0.852, 2.507, 22.964], [-0.443, 0.761, 23.338], [8.423, 8.933, 12.534], [8.69, 4.258, 21.864], [8.689, 7.759, 21.865], [-0.444, 7.762, 23.34], [-0.398, 2.512, 21.381], [4.73, 7.361, 14.589], [4.472, 9.752, 16.793], [7.636, 4.6, 17.476], [4.756, 6.125, 19.176], [2.325, 9.507, 21.576], [3.853, 4.126, 19.46], [7.276, 3.167, 14.727], [7.248, 0.756, 23.387], [2.006, 9.698, 18.583], [8.902, 7.658, 16.434], [5.751, 8.213, 18.459], [1.997, 7.755, 23.389], [2.324, 2.51, 21.575], [3.674, 7.808, 19.792], [7.574, 9.508, 21.576], [5.593, 7.84, 16.401], [1.998, 4.257, 23.39], [3.453, 1.061, 19.709], [8.688, 0.759, 21.863], [9.558, 5.981, 17.52], [9.426, 2.478, 19.158], [9.647, 9.118, 17.688], [3.438, 0.758, 21.864], [4.806, 0.762, 23.337], [-0.396, 6.012, 21.382], [7.575, 2.509, 21.574], [4.806, 7.761, 23.34], [0.298, 9.053, 19.441], [-0.397, 9.511, 21.38], [0.619, 1.423, 18.544], [8.502, 4.562, 15.443], [6.103, 6.007, 22.966], [4.853, 9.511, 21.382], [6.084, 3.981, 16.268], [9.375, 3.217, 17.354], [7.248, 4.257, 23.389], [2.197, 2.662, 18.801], [1.816, 8.413, 16.314], [9.456, 4.514, 10.556], [0.535, 1.313, 13.822], [7.51, 9.453, 19.085], [1.849, 5.721, 16.087], [8.838, 4.38, 19.776], [0.143, 4.295, 15.928], [8.038, 0.802, 11.997], [3.49, 5.058, 14.094], [2.347, 0.719, 15.194], [1.013, 10.312, 16.649], [7.98, 10.494, 14.238], [4.325, 2.177, 17.43], [-0.029, 8.32, 13.095], [3.858, 4.369, 16.328], [6.474, 5.375, 18.938], [8.616, 2.914, 11.743], [2.051, 3.321, 17.0], [7.39, 8.938, 15.791], [1.386, 3.357, 14.268]]}, "run_times": ["melt and quench of 2 cells with the learned potential PET-MAD, 64 runs (164 atoms): 2,047 to 5,212 s each on 4 vCPUs (AMD EPYC, Intel Xeon).", "r²SCAN relaxation, 128 runs (164 atoms): 135 to 1,045 s each on 16 vCPUs (AMD EPYC, Intel Xeon).", "HSE06 single point, 4 runs (164 atoms): 810 to 1,024 s each on 16 vCPUs (Intel Xeon)."]}